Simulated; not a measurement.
{"formula": "Sc5Pd3", "space_group": "P6_3/mcm", "property": "relaxed structure and formation energy", "method": {"name": "r²SCAN", "program": "dft", "known_error": "On alloys and other crystals with few anions or none in our tests, it missed measured formation enthalpies by 0.05 eV per atom and volumes by 1.5% on average. Its competing phases and elements may have used any of our builds. Put on one zero, their energies agreed within 0.13 meV per atom in nine of ten, but about one magnetic run in fifty ended in another state."}, "notes": ["A learned potential took the relaxation's first steps, and DFT finished it. No distortion of lower symmetry was looked for, except any that an order of spins or orbitals brings, so the crystal may be unstable against one.", "The hull is built from a list of measured and predicted phases of these elements, in the same method. Most of those were relaxed by a learned potential and then loosely by DFT, which in a few left the potential's cell as it was.", "In our tests the cohesive energies of 22 transition metals missed by 0.4 eV per atom on average, and a compound carries its elements' errors in proportion.", "The states at the Fermi level are averaged over about 0.1 eV.", "A label such as Sc1 counts that element's sites, in the structure's order.", "The formation energy is relative to hcp Sc (ferromagnetic in r²SCAN, unlike the real metal; the moments lower that metal by about 40 meV per Sc atom) and fcc Pd (ferromagnetic in r²SCAN, unlike the real metal; the moments lower that metal by about 10 meV per Pd atom).", "Our list of phases has no other structure of this formula, so none was compared."], "values": {"formation_energy_eV_per_atom": -0.689, "energy_above_hull_meV_per_atom": 35, "cohesive_energy_eV_per_atom": 4.74, "band_gap_eV": 0.0, "states_at_fermi_level_per_eV_per_atom": 0.86, "unenhanced_sommerfeld_coefficient_mJ_per_K2_per_mol_of_atoms": 2.03, "density_g_per_cm3": 5.75, "volume_Å3_per_atom": 19.65, "magnetic_order": "none", "dimensions_of_bonding": 3, "is_polar": false, "nearest_neighbours_Å": {"Sc–Pd": 2.81, "Sc–Sc": 2.82}, "neighbours": {"Sc1": "8 Sc (2 at 2.82 and 6 at 3.43 Å) and 6 Pd at 2.83 Å", "Sc2": "5 Pd (2 at 2.81, 1 at 2.89 and 2 at 3.10 Å) and 10 Sc (2 at 3.32, 4 at 3.41 and 4 at 3.43 Å)", "Pd": "9 Sc at 2.81 to 3.10 Å and 2 Pd at 3.23 Å"}, "lowest_mixture_of_other_formulas": [{"formula": "Sc2Pd", "space_group": "Fd-3m", "share_of_atoms": 0.75, "formation_energy_eV_per_atom": -0.662, "structure_is_from": "the Materials Project"}, {"formula": "ScPd", "space_group": "Pm-3m", "share_of_atoms": 0.25, "formation_energy_eV_per_atom": -0.908, "structure_is_from": "the Materials Project"}], "energy_above_that_mixture_meV_per_atom": 35}, "structure": {"cell": {"a": 8.03, "c": 5.63}, "sites": [["Sc", "4d", "1/3", "2/3", 0], ["Sc", "6g", 0.2387, 0, 0.25], ["Pd", "6g", 0.5986, 0, 0.25]], "relaxed_in": "r²SCAN", "before_relaxation": {"source": "a calculated one, made by putting other elements into a structure from the Materials Project or the Crystallography Open Database and relaxing it with the learned potential PET-OMat", "space_group": "P6_3/mcm", "cell": {"a": 8.071, "c": 5.665}, "sites": [["Sc", "4d", "1/3", "2/3", 0], ["Sc", "6g", 0.239, 0, 0.25], ["Pd", "6g", 0.5998, 0, 0.25]]}}, "notes_on_the_results": {"notes": ["No lower state came from starting with parallel or opposed spins."]}, "run_times": {"relaxation_and_ground_state": ["The learned potential PET-MAD, first guess at the structure, which DFT may not use (16 atoms): 11 s on 4 vCPUs (Intel Xeon).", "r²SCAN single point, 10 runs (16 atoms): from 19 s (200 k-points, light settings) to 62 s (175 k-points, spin-polarised, light settings) on 4 vCPUs (Intel Xeon), summing to 6.1 min.", "r²SCAN single point, 3 runs (spin-polarised, light settings): from 17 s (16 atoms, 175 k-points) to 92 s (32 atoms, 126 k-points) on 16 vCPUs, summing to 2.2 min.", "r²SCAN relaxation (16 atoms, 175 k-points, 5 steps): 21 s on 16 vCPUs (Intel Xeon).", "r²SCAN single point with band energies (16 atoms, 175 k-points, bands at 78 k-points): 8 s on 16 vCPUs (AMD EPYC).", "Together these used 68 vCPU-minutes."]}}